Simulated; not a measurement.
{"formula": "V3Rh2Ir3", "space_group": "Immm", "property": "Bader charges", "method": {"name": "r²SCAN, with Bader's analysis of the density", "program": "our DFT code", "known_error": "In our tests on over 100 crystals, our DFT code's and VASP's mean charges of an element differed by 0.01 e in the median, and by about 0.3 e at most, in perchlorates, where our DFT code's match a calculation with all the electrons."}, "notes": ["Sites are numbered by element in the order of the structure's list, and are given only where an element's atoms differ by 0.05 e or more.", "A Bader charge is not an oxidation state: in a salt it's usually smaller, and in an alloy it also counts how the atoms share the space.", "Our own script averages the atoms' charges, and gives any maximum of the density on a bond between two like atoms of a non-metal or metalloid to those atoms.", "Electrons between the atoms, as in an electride, count as an atom's unless the density has a maximum there.", "The values leave out spin–orbit coupling.", "The remaining notes are on the crystal's structure and ground state.", "r²SCAN can give a metal moments that are too large, or that the real one lacks, and can choose the wrong order."], "caution": "The crystal's structure or ground state is in some doubt; see the notes after the results.", "structure": {"cell": {"a": 3.669, "b": 3.853, "c": 15.486}, "sites": [["V", "2a", 0, 0, 0], ["V", "4j", 0.5, 0, 0.3706], ["Rh", "4i", 0, 0, 0.2527], ["Ir", "2c", 0.5, 0.5, 0], ["Ir", "4j", 0.5, 0, 0.1238]], "relaxed_in": "r²SCAN", "starting_structure": "a calculated one from the Alexandria database"}, "values": {"mean_charges_e": {"V": 1.25, "Rh": -0.4, "Ir": -0.99}, "charges_of_unlike_sites_e": {"Ir1": -1.09, "Ir2": -0.93}, "mean_basin_volumes_Å3": {"V": 9.0, "Rh": 14.5, "Ir": 17.8}}, "ground_state": {"method": "r²SCAN", "program": "our DFT code", "energy_above_hull_meV_per_atom": 58, "magnetic_order": "ferromagnetic", "kind_of_order_is_decided_in_this_method": false}, "notes_on_the_results": {"notes": ["The remaining notes are on the crystal's structure and ground state.", "The magnetic order is undecided, since the lowest states are too close to rank with confidence."]}, "run_times": {"this_property": ["Our DFT code, r²SCAN single point with Bader charges (8 atoms, 800 k-points, spin-polarised): 49 s on 16 vCPUs (AMD EPYC)."]}}